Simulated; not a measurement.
{"formula": "InAlVF6", "space_group": "P312", "property": "magnetic ground state among collinear orders", "method": {"name": "r²SCAN+U (U = 1 eV on V)", "program": "dft", "known_error": "On oxides and halides with a U in our tests, it told rightly whether a magnet has a net moment or is an antiferromagnet in 158 of 184, missed measured ordered moments by 0.3 μB on average, and gave an order to 10 of 11 that really have none. Its competing phases and elements may have used one too. Put on one zero, their energies agreed within 0.13 meV per atom in nine of ten, but about one magnetic run in fifty ended in another state."}, "notes": ["The moments are spins alone, and a site's is that within a sphere whose radius is about 0.4 of its atom's shortest bond.", "In our tests on five chlorides and bromides, the gap in r²SCAN with a U was up to 1.5 eV too narrow. We have tested no fluoride, whose gap may be several eV too narrow."], "caution": "Some of these results are doubtful; see the notes after them.", "values": {"magnetic_order": "ferromagnetic", "kind_of_order_is_decided_in_this_method": false, "net_moment_μB_per_formula_unit": 3.0, "magnetisation_T": 0.25, "site_moments_μB": {"V": 2.29}, "list_of_orders": [{"order": "spins opposed in 2/3 of the V–V pairs at 5.26 Å and all at 5.93 Å", "energy_meV_per_magnetic_atom": -0.2}, {"order": "spins opposed in 2/3 of the V–V pairs at 5.26 Å and none at 5.93 Å", "energy_meV_per_magnetic_atom": -0.2}, {"order": "parallel spins", "energy_meV_per_magnetic_atom": 0}, {"order": "spins opposed in none of the V–V pairs at 5.26 Å and all at 5.93 Å", "energy_meV_per_magnetic_atom": 0.0}]}, "structure": {"cell": {"a": 5.258, "c": 5.931}, "sites": [["In", "1a", 0, 0, 0], ["Al", "1d", "1/3", "2/3", 0.5], ["V", "1f", "2/3", "1/3", 0.5], ["F", "6l", 0.0386, 0.3905, 0.3278]], "relaxed_in": "r²SCAN+U (U = 1 eV on V)", "starting_structure": "a calculated one from the Alexandria database"}, "ground_state": {"method": "r²SCAN+U", "program": "dft", "energy_above_hull_meV_per_atom": 60}, "notes_on_the_results": {"notes": ["By their coarse meshes of k-points, the list's energies can be several meV off.", "The lowest orders that were compared lie within 1 meV per magnetic atom of each other, so in this method the crystal would order only below about 10 K, if at all, unless other pairs of spins couple more strongly.", "The magnetic order is undecided, since the lowest states are too close to rank with confidence. One of them has opposed spins and no net moment, and the values are for another.", "No state is clearly lower than this one, of those found from five collinear starts. The list's distances and energies, per V, are from rougher runs with fewer k-points, on the structure relaxed from parallel spins. With the full k-points, and relaxed only where that promised a gain, the best other state lies 0.2 meV per V lower. That is so slight that parallel spins are shown by convention. The gap depends on the order: in r²SCAN+U and on the same k-points, another state, with opposed spins and no net moment, has a gap that is 0.06 eV wider. The list leaves out the state without moments, which lies at +3419."]}}